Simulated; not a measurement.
{"formula": "Ba2Cu(OH)6", "space_group": "P2_1/c", "property": "altermagnetism and spin splitting", "method": {"name": "r²SCAN+U (U = 3 eV on Cu)", "program": "dft", "known_error": "Its classing of a given order agreed with a second analysis for all 137 antiferromagnets in our tests, and r²SCAN overstated the largest splitting by 40% in the one metal that we set against photoemission (Yang et al., arXiv:2405.12575)."}, "notes": ["These values belong to the calculated collinear order, which may well not be the real one, and another order would have others.", "In the calculated order, spins are opposed in all of the Cu–Cu pairs at 5.98 Å and in none at 6.00 Å. The real crystal's pattern can be another.", "A mean splitting is over a k-mesh with points where symmetry allows no splitting, which in our tests made it typically 5% too low, and can hide most of a small one.", "The remaining notes are on the crystal's structure and ground state.", "In our tests on ten oxides and oxychlorides of divalent Cu, the gap in r²SCAN with a U missed measured ones by 0.4 eV on average, and was from 1.0 too narrow to 0.4 too wide.", "r²SCAN+U can choose the wrong magnetic order, or give one to a crystal that really has none."], "caution": "Some of these results are doubtful; see the notes after them.", "structure": {"cell": {"a": 6.002, "b": 6.499, "c": 10.051, "beta": 124.12}, "sites": [["Ba", "4e", 0.2847, 0.0689, 0.7482], ["Cu", "2a", 0, 0, 0], ["O", "4e", 0.1411, 0.026, 0.2289], ["O", "4e", 0.1922, 0.7379, 0.0385], ["O", "4e", 0.4455, 0.2469, 0.0591], ["H", "4e", 0.2729, 0.5816, 0.7928], ["H", "4e", 0.2811, 0.7374, 0.9815], ["H", "4e", 0.3415, 0.1503, 0.4774]], "relaxed_in": "r²SCAN+U (U = 3 eV on Cu)", "starting_structure": "a measured one from the Crystallography Open Database"}, "values": {"is_altermagnet": true, "largest_spin_moment_within_a_sphere_μB": 0.7, "wave_type": "d", "mean_splitting_in_the_top_1_eV_of_filled_states_eV": 0.018, "mean_splitting_in_the_bottom_1_eV_of_empty_states_eV": 0.005, "largest_splitting_in_those_filled_states_eV": 0.121, "is_clearly_below_other_sorts_of_order": false, "best_other_order_less_best_altermagnet_meV_per_magnetic_atom": 0.0}, "ground_state": {"method": "r²SCAN+U", "program": "dft", "energy_above_hull_meV_per_atom": 0, "magnetic_order": "antiferromagnetic", "kind_of_order_is_decided_in_this_method": false}, "notes_on_the_results": {"notes": ["It is an altermagnet, of d-wave type. No translation or inversion takes one spin's atoms to the other's, but a twofold screw rotation does. So the two spins' bands are split, with a sign that changes across two surfaces through Γ. Of the orders that were searched, the best that isn't an altermagnet lies within 0.5 meV per Cu of it, which is too close to rank. That compares the best order of each sort on the structure and k-points of the search's rougher runs, and so leaves out what each gains by relaxing. An order that alternates from cell to cell is no altermagnet. For each of the 7 distinct ways to double the cell, the one that is most like this order was also run, with no atom moved from this order's own relaxed structure. The lowest of those, which alternates across the (011) planes, lies within 0.5 meV per Cu of it, which is too close to rank. The energy that is given for the best other order counts the lowest of the doubled cells too.", "The splittings leave out spin–orbit coupling, and are between each band and the same band of the other spin at its k-point. The largest splitting found in the top 1 eV of the filled states is 0.12 eV, between −0.82 and −0.70 eV from the valence top, at a point near k = (0.25, 0.2, −0.25). Bands are paired in order of energy, which understates a splitting where they cross. Here k is in the reciprocal axes of the conventional cell.", "The remaining notes are on the crystal's structure and ground state.", "The magnetic order is undecided, since the lowest states are too close to rank with confidence.", "The gap depends on the order: in r²SCAN+U and on the same k-points, another state, with a net moment of 1.0 μB per formula unit, has a gap that is 0.12 eV narrower."]}, "run_times": {"this_property": ["r²SCAN+U single point, 8 runs (spin-polarised): from 27 s (30 atoms, 64 k-points) to 58 s (60 atoms, 32 k-points) on 16 vCPUs (AMD EPYC), summing to 5.8 min."]}}